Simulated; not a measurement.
{"formula": "CuAlZrS4", "space_group": "Imma", "property": "lattice thermal conductivity", "of": {"temperature_K": 600}, "method": {"name": "the phonons' Boltzmann equation with three-phonon, four-phonon and isotope scattering, and wave-like tunnelling between branches, on forces from r²SCAN", "program": "The DFT code, phono3py 4.13 and FourPhonon 1.3, with our own scripts for the force constants", "known_error": "In our tests near 300 K, some in PBEsol, crystals that were too anharmonic for this method or had imaginary modes came out at 0.3 to 4 times the measured value."}, "notes": ["The crystal is taken as perfectly ordered, and any mixing of its elements on one kind of site, as in a solid solution, would usually lower the conductivity, and greatly if their masses differ widely.", "An element's sites are numbered in the order in which the structure lists them.", "Wavevectors q are in the reciprocal axes of the conventional cell.", "The remaining notes are on the crystal's structure and ground state.", "r²SCAN puts Cu's and Ag's filled d levels too high, so such a compound's gap is typically 0.6 to 1.1 eV too narrow, and can close."], "caution": "Some of these results are doubtful; see the notes after them.", "structure": {"cell": {"a": 7.148, "b": 7.246, "c": 10.286}, "sites": [["Cu", "4e", 0, 0.25, 0.633], ["Al", "4c", 0.25, 0.25, 0.25], ["Zr", "4a", 0, 0, 0], ["S", "8h", 0, 0.0229, 0.2498], ["S", "8i", 0.2497, 0.25, 0.4929]], "relaxed_in": "r²SCAN", "starting_structure": "a calculated one from the Alexandria database"}, "values": {"conductivity_W_per_m_K": null}, "ground_state": {"method": "r²SCAN", "program": "dft", "energy_above_hull_meV_per_atom": 46, "magnetic_order": "none"}, "notes_on_the_results": {"notes": ["The conductivity isn't settled, since at 600 K the calculated widths of its phonons are on average 10.5% of their frequencies, and we trust this perturbation theory only up to 8%. The fitted force constants give no imaginary phonon.", "The solution itself came to 1.53 W/(m K), as a mean over directions. That and the figures below may be far off, and count as no values. In our tests, crystals that were too anharmonic mostly came out at 0.4 to 0.9 times their measured conductivities, but CuI at 4 times. The force constants were fitted to the forces in 100 randomly displaced supercells, without the long-range forces of Born charges, for which the crystal's gap in r²SCAN is too narrow.", "By direction, the solution came to 1.70 W/(m K) along a, 1.62 along b and 1.28 along c.", "The heat capacity is 2.12 MJ/(m³ K). In displacements as large as classical thermal motion's, the cubic forces are 27% of the harmonic ones. The strongest bonds set that figure, which says little of a loosely held atom. Over all the modes, most of which carry little heat, the phonons' widths are on average 10.5% of their frequencies. Four-phonon collisions make 18% of the scattering of those that carry the heat.", "Half of the heat is carried by phonons below 44 cm⁻¹, and nine tenths below 150, in a spectrum that reaches 420. Half is carried by free paths of over 21 nm, in modes that hold 0.32% of the heat capacity. Half is carried by phonons that are faster than 2.8 km/s, and half by those that live longer than 6.8 ps. These medians follow whichever modes still carry the heat, so more scattering can raise them.", "By frequency, in steps of 25 cm⁻¹ from zero, the shares of the heat are 20, 39, 20, 4, 2, 4, 3, 1, 1 and 1%, with 5% above 250. By branch, counted from the lowest at each wavevector, the first 6 carry 25, 37, 17, 2, 1 and 2%, and the other 36 together 17%.", "These are the 8 modes with the largest shares of the heat on this mesh of 490 wavevectors, each with its number of equivalent wavevectors, its frequency, speed and lifetime, and their joint share: branch 2 at q = (1/7, 0, 0), ×2, 24 cm⁻¹, 3.5 km/s, 36 ps, 4.4%; branch 2 at q = (0, 0, 1/5), ×2, 23 cm⁻¹, 3.5 km/s, 35 ps, 4.1%; branch 2 at q = (0, 1/7, 0), ×2, 22 cm⁻¹, 3.3 km/s, 36 ps, 3.9%; branch 3 at q = (1/7, 0, 0), ×2, 41 cm⁻¹, 5.7 km/s, 11 ps, 3.7%; branch 3 at q = (0, 1/7, 0), ×2, 42 cm⁻¹, 6.2 km/s, 9.5 ps, 3.7%; branch 1 at q = (0, 0, 1/5), ×2, 21 cm⁻¹, 2.9 km/s, 40 ps, 3.2%; branch 1 at q = (1/7, 1/7, 0), ×4, 32 cm⁻¹, 3.1 km/s, 18 ps, 2.9%; branch 3 at q = (1/7, 0, 1/5), ×4, 57 cm⁻¹, 5.6 km/s, 5.3 ps, 2.9%. The modes nearest Γ also stand for the longer waves that the mesh misses, so their shares, and those of the lowest frequencies, depend on the mesh. The four-phonon rates are sampled at random, so the lifetime and share of a mode that is scattered mostly that way can be far off.", "It would be 18% higher without four-phonon scattering, the same with one isotope of each element, and the same by relaxation times, which treat every collision as resisting the flow. Tunnelling between modes gives 24% of it, or 0.37 W/(m K), which is left out of the shares of the heat above. Our own correction for the longest sound waves, which phono3py's mesh samples poorly, gives 15% of the conductivity. In grains of 100 nm, whose walls scatter every phonon, it is 1.22 W/(m K), or 80% as much. That includes 0.37 W/(m K) of tunnelling, which was calculated again with the walls' scattering added to the modes' widths. Of the heat in those grains, tunnelling aside, half is carried below 50 cm⁻¹ and nine tenths below 169, and the lowest three branches carry 71%. With tunnelling, the conductivity within such a grain is 1.37 W/(m K) along a, 1.31 along b and 0.98 along c. Tunnelling isn't calculated again for the mean values without four-phonon scattering and with one isotope of each element, but is held at 0.37 W/(m K).", "By the fitted force constants, the lowest optical mode at Γ is 59 cm⁻¹, with 70% of its kinetic energy on Zr and 18% on S (16% on S1); and the lowest mode of the waves that double the cell, at q = (1/2, 0, 1/2), is 38 cm⁻¹, with 71% of its kinetic energy on Zr and 23% on S (19% on S2). Under 40 cm⁻¹ the fit can be off by tens of cm⁻¹, and can hide a weak instability. A mode can be low because its atoms are heavy, so these shares needn't show which atom is held most loosely.", "At 600 K its phonons are strongly damped. Heat then also shifts their frequencies, which is left out, and can change the value by a third or more.", "A separate calculation of its harmonic spectrum, by frozen waves, found no imaginary mode at its own wavevectors."]}, "run_times": {"this_property": ["Drawing of randomly displaced supercells: 2 s on 4 vCPUs (AMD EPYC).", "r²SCAN single point, 104 runs: from 13 s (42 atoms, 24 k-points) to 65 s (70 atoms, 36 k-points) on 16 vCPUs (AMD EPYC), summing to 49 min.", "phono3py and FourPhonon, phonon Boltzmann transport with three-phonon scattering and randomly sampled four-phonon processes, after a fit of force constants to given forces (14 atoms, 490 three-phonon q-points): 4.1 min on 16 vCPUs (AMD EPYC).", "Together these used 14 vCPU-hours."]}}